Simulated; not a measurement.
{"formula": "Cs2TlRh3F12", "space_group": "R-3m", "property": "orbital make-up of the electronic states", "method": {"name": "r²SCAN, with Löwdin's projections of the states", "program": "our DFT code", "known_error": "In our tests on 61 crystals, our DFT code and VASP agreed within 0.05 eV on a centre and 1 point on a share nine times in ten, but another choice of orbitals often changes a share by 10 to 60% of itself, and typically moves a centre by 0.1 eV, or by 0.3 for an early metal's d and 0.7 for a metal's p."}, "notes": ["Our DFT code projects the states on free atoms' orbitals, made orthogonal by Löwdin's method, and our own script averages over energy, so counts and shares are approximate.", "A shell's centre is the mean energy of the middle 80% of its filled states, over all its element's atoms, and its marks are the means around their 10% and 90% points. Its count includes its share of the bonds, so a formally empty shell has one too.", "What a shell has below the lowest energy that is counted, as in the 2s bands of N, O and F, is left out, so its count can be short.", "Energies are from the valence-band top, and states are counted down to −12 eV, or −17 for Cs 5p and Tl 6s. A shell may have gaps between its marks, so its centre is a mean and needn't be a level. Weight in a distant band can pull a mark far out, and the centre too.", "The shares of the highest filled and the lowest empty state are means over any states that are degenerate with them. Those within 0.3 eV can differ, since a flatter band nearby can outweigh that state.", "The rest of the states lies in shells that aren't named, such as most elements' outer s, or in no orbital, as between the atoms. Most metals' empty p shells aren't projected on, so their neighbours' counts and shares take in part of that weight.", "The empty d shell of Cs isn't projected on, so the other atoms' shares take in part of that weight.", "These states are calculated without spin–orbit coupling, which would split Cs 5p and Tl 6p.", "The remaining notes are on the crystal's structure and ground state.", "In our tests on compounds of Rh, Ir, Pd, Pt or Au with oxygen or a halogen, the gap in r²SCAN was typically 30 to 50% narrower than HSE06's, which may itself be too wide."], "structure": {"cell": {"a": 7.393, "c": 19.586}, "sites": [["Cs", "6c", 0, 0, 0.3819], ["Tl", "3a", 0, 0, 0], ["Rh", "9d", 0.5, 0, 0.5], ["F", "18h", 0.1354, 0.8646, 0.1501], ["F", "18h", 0.1439, 0.8561, 0.7343]], "relaxed_in": "r²SCAN", "starting_structure": "a calculated one from the Alexandria database"}, "values": {"filled_shells": {"Cs 5p": {"electrons_per_atom": 5.9, "centre_eV": -6.73, "lower_mark_eV": -7.1, "upper_mark_eV": -5.3}, "Tl 6s": {"electrons_per_atom": 1.9, "centre_eV": -2.61, "lower_mark_eV": -5.5, "upper_mark_eV": -0.7}, "Tl 6p": {"electrons_per_atom": 0.4, "centre_eV": -4.03, "lower_mark_eV": -6.7, "upper_mark_eV": -0.7}, "Rh 4d": {"electrons_per_atom": 7.1, "centre_eV": -2.24, "lower_mark_eV": -6.7, "upper_mark_eV": -0.2}, "F 2p": {"electrons_per_atom": 5.6, "centre_eV": -4.52, "lower_mark_eV": -7.0, "upper_mark_eV": -2.2}}, "shares_within_0.3_eV_of_the_valence_band_top_percent": {"Rh 4d": 64, "F 2p": 31, "Tl 6s": 3, "the rest": 2}, "shares_within_0.3_eV_of_the_conduction_band_bottom_percent": {"Rh 4d": 72, "F 2p": 21, "the rest": 7}, "shares_of_the_highest_filled_state_percent": {"Rh 4d": 55, "F 2p": 35, "Tl 6s": 6, "the rest": 4}, "shares_of_the_lowest_empty_state_percent": {"Rh 4d": 74, "F 2p": 19, "the rest": 7}}, "ground_state": {"method": "r²SCAN", "program": "our DFT code", "energy_above_hull_meV_per_atom": 0, "magnetic_order": "none"}, "notes_on_the_results": {"notes": ["The highest energy at which Cs 5p holds most of the states is −6.73 eV, with no empty range between that and the next filled states."]}, "run_times": {"this_property": ["Our DFT code, r²SCAN single point with density of states (18 atoms, 4×4×4 k-mesh, 9×9×9 k-mesh for the density of states): 16 s on 16 vCPUs (AMD EPYC)."]}}